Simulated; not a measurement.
{"formula": "SrCa2RhIn", "space_group": "P4/mmm", "property": "relaxed structure and formation energy", "method": {"name": "r²SCAN", "program": "dft", "known_error": "On alloys and other crystals with few anions or none in our tests, it missed measured formation enthalpies by 0.05 eV per atom and volumes by 1.5% on average. Its competing phases and elements may have used any of our builds. Put on one zero, their energies agreed within 0.13 meV per atom in nine of ten, but about one magnetic run in fifty ended in another state."}, "notes": ["A learned potential took the relaxation's first steps, and DFT finished it. No distortion of lower symmetry was looked for, except any that an order of spins or orbitals brings, so the crystal may be unstable against one.", "The hull is built from a list of measured and predicted phases of these elements, in the same method. Most of those were relaxed by a learned potential and then loosely by DFT, which in a few left the potential's cell as it was.", "In our tests the cohesive energies of 22 transition metals missed by 0.4 eV per atom on average, and a compound carries its elements' errors in proportion.", "The states at the Fermi level are averaged over about 0.1 eV.", "The formation energy is relative to fcc Sr (ferromagnetic in r²SCAN, unlike the real metal; the moments lower that metal by about 8 meV per Sr atom), fcc Ca, fcc Rh and tetragonal In.", "Our list of phases has no other structure of this formula, so none was compared.", "r²SCAN can give a metal moments that are too large, or that the real one lacks, and can choose the wrong order."], "values": {"formation_energy_eV_per_atom": -0.363, "energy_above_hull_meV_per_atom": 91, "cohesive_energy_eV_per_atom": 3.12, "band_gap_eV": 0.0, "states_at_fermi_level_per_eV_per_atom": 0.5, "unenhanced_sommerfeld_coefficient_mJ_per_K2_per_mol_of_atoms": 1.18, "density_g_per_cm3": 4.08, "volume_Å3_per_atom": 31.37, "magnetic_order": "ferromagnetic", "kind_of_order_is_decided_in_this_method": true, "net_moment_μB_per_formula_unit": 0.84, "dimensions_of_bonding": 3, "is_polar": false, "nearest_neighbours_Å": {"Rh–In": 2.68, "Ca–Rh": 2.71, "Sr–Ca": 3.81}, "neighbours": {"Sr": "8 Ca at 3.81 Å and 4 In at 3.83 Å [cuboctahedron]", "Ca": "2 Rh at 2.71 Å (180° apart), 4 Sr at 3.81 Å and 4 In at 3.81 Å", "Rh": "2 In at 2.68 Å and 4 Ca at 2.71 Å", "In": "2 Rh at 2.68 Å (180° apart), 8 Ca at 3.81 Å and 4 Sr at 3.83 Å"}, "shortest_distances_of_other_pairs_Å": {"Ca–Ca": 3.83}, "lowest_mixture_of_other_formulas": [{"formula": "Ca2Rh2In", "space_group": "Immm", "share_of_atoms": 0.374, "formation_energy_eV_per_atom": -0.573, "structure_is_from": "OQMD"}, {"formula": "Sr28In11", "space_group": "Imm2", "share_of_atoms": 0.279, "formation_energy_eV_per_atom": -0.388, "structure_is_from": "the Materials Project"}, {"formula": "Ca5Rh2", "space_group": "C2/c", "share_of_atoms": 0.176, "formation_energy_eV_per_atom": -0.333, "structure_is_from": "Alexandria"}, {"formula": "Ca8In3", "space_group": "P-1", "share_of_atoms": 0.171, "formation_energy_eV_per_atom": -0.423, "structure_is_from": "the Materials Project"}], "energy_above_that_mixture_meV_per_atom": 91}, "structure": {"cell": {"a": 5.411, "c": 5.356}, "sites": [["Sr", "1a", 0, 0, 0], ["Ca", "2e", 0, 0.5, 0.5], ["Rh", "1d", 0.5, 0.5, 0.5], ["In", "1c", 0.5, 0.5, 0]], "relaxed_in": "r²SCAN", "before_relaxation": {"source": "a calculated one from the Alexandria database", "space_group": "P4/mmm", "cell": {"a": 5.449, "c": 5.387}, "sites": [["Sr", "1a", 0, 0, 0], ["Ca", "2e", 0, 0.5, 0.5], ["Rh", "1d", 0.5, 0.5, 0.5], ["In", "1c", 0.5, 0.5, 0]]}}, "run_times": {"relaxation_and_ground_state": ["The learned potential PET-MAD, first guess at the structure, which DFT may not use (5 atoms): 10 s on 4 vCPUs (Intel Xeon).", "r²SCAN single point, 12 runs: from 5 s (5 atoms, 200 k-points, light settings) to 21 s (5 atoms, 588 k-points, spin-polarised) on 4 vCPUs (AMD EPYC), summing to 2.3 min.", "r²SCAN relaxation (5 atoms, 250 k-points, spin-polarised, 5 steps): 20 s on 4 vCPUs (AMD EPYC).", "r²SCAN relaxation (5 atoms, 588 k-points, 4 steps): 8 s on 16 vCPUs (AMD EPYC).", "r²SCAN single point with band energies (5 atoms, 588 k-points, bands at 153 k-points, spin-polarised): 10 s on 16 vCPUs (AMD EPYC).", "Together these used 16 vCPU-minutes."]}}